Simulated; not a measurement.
{"formula": "Ba3CaNp2O9", "space_group": "C2/m", "property": "band gap", "method": {"name": "HSE06, without phonons or spin–orbit coupling", "program": "dft", "known_error": "We have no test on such magnets, and in our tests on four magnetic dioxides of actinides HSE06 missed the measured gap by 0.3 eV on average."}, "notes": ["Spin–orbit coupling, which is left out, splits a partly filled f shell, and may change this gap markedly.", "Coordinates of k are in the reciprocal axes of the conventional cell.", "The remaining notes are on the crystal's structure and ground state.", "A partly filled 5f shell has several states in r²SCAN, and a calculation can end in one that is up to 0.1 eV per atom above the lowest, with another gap and another ranking of the magnetic orders. An order of the 5f electrons can distort a crystal far more here than it really does: in our tests it strained a cubic one by 3.5%.", "The ground state's moments on neptunium are the spins alone, without the orbital moments that spin–orbit coupling brings. The real moments on neptunium, and their order, may be quite different, or they may vanish.", "r²SCAN puts the filled 5f levels of neptunium too high and the empty ones too low, so the real gap may be much wider than r²SCAN's, as it was by 1.5 to 2 eV in our tests of three dioxides.", "r²SCAN can choose the wrong magnetic order, or give one to a crystal that really has none."], "structure": {"cell": {"a": 10.715, "b": 6.147, "c": 7.555, "beta": 90.15}, "sites": [["Ba", "2a", 0, 0, 0], ["Ba", "4i", 0.3396, 0, 0.3459], ["Ca", "2c", 0, 0, 0.5], ["Np", "4i", 0.3357, 0, 0.8314], ["O", "2b", 0, 0.5, 0], ["O", "4e", 0.25, 0.25, 0], ["O", "4i", 0.1848, 0, 0.6584], ["O", "8j", 0.0728, 0.264, 0.3161]], "relaxed_in": "r²SCAN", "starting_structure": "a calculated one from the Alexandria database"}, "values": {"band_gap_eV": 3.02, "gap_type": "indirect", "valence_top_at": "zone-boundary point k = (1, 0, 0)", "conduction_bottom_at": "zone-boundary point k = (0, 0, 0.5)", "least_direct_gap_eV": 3.11, "least_direct_gap_at": "zone-boundary point k = (1, 0, 0)", "band_gap_with_spin_orbit_eV": null}, "ground_state": {"method": "r²SCAN", "program": "dft", "energy_above_hull_meV_per_atom": 45, "band_gap_eV": 1.02, "band_gap_with_spin_orbit_eV": 0.79, "magnetic_order": "antiferromagnetic"}, "notes_on_the_results": {"notes": ["HSE06 with spin–orbit coupling isn't set up here for magnets. The change that the coupling makes in r²SCAN would leave a gap of 2.79 eV, but what it does to this partly filled shell there needn't hold in HSE06.", "The remaining notes are on the crystal's structure and ground state.", "The crystal's relaxation began in space group P-3m1 with 15 atoms in the primitive cell, and didn't keep that symmetry.", "Against the structure on which the magnetic orders were first compared, the lowest one's relaxation shifts atoms by up to 0.17 Å."]}, "run_times": {"this_property": ["HSE06 single point with band energies, 2 runs (15 atoms, 36 k-points, bands at 3 k-points, spin-polarised): 8.2 to 12 min each on 16 vCPUs.", "PBEsol+U single point, 2 runs (15 atoms, 16 k-points, spin-polarised): 17 to 40 s each on 4 vCPUs (Intel Xeon).", "PBEsol+U search for the lowest filling of the orbitals (15 atoms, 16 k-points, spin-polarised, light settings): 84 s on 4 vCPUs (Intel Xeon).", "Together these used 5.5 vCPU-hours."]}}